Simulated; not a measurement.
{"formula": "Li3ZnNb4O12", "space_group": "P1", "property": "orbital make-up of the electronic states", "method": {"name": "r²SCAN, with Löwdin's projections of the states", "program": "our DFT code", "known_error": "In our tests on 61 crystals, our DFT code and VASP agreed within 0.05 eV on a centre and 1 point on a share nine times in ten, but another choice of orbitals often changes a share by 10 to 60% of itself, and typically moves a centre by 0.1 eV, or by 0.3 for an early metal's d and 0.7 for a metal's p."}, "notes": ["Our DFT code projects the states on free atoms' orbitals, made orthogonal by Löwdin's method, and our own script averages over energy, so counts and shares are approximate.", "A shell's centre is the mean energy of the middle 80% of its filled states, over all its element's atoms, and its marks are the means around their 10% and 90% points. Its count includes its share of the bonds, so a formally empty shell has one too.", "What a shell has below the lowest energy that is counted, as in the 2s bands of N, O and F, is left out, so its count can be short.", "In our tests against measurement (in arXiv:1505.05245 and arXiv:2007.11150), r²SCAN put the d states of Zn and Cd 1.6 to 3.2 eV too high.", "Energies are from the Fermi level, and states are counted down to −12 eV, or −17 for Zn 3d. A shell may have gaps between its marks, so its centre is a mean and needn't be a level. Weight in a distant band can pull a mark far out, and the centre too.", "Densities of states are of both spins, and are converged to about 5%, except beside narrow peaks and in dips. Those at the Fermi level are averaged over about 0.1 eV, so beside a steep edge they take in its tail.", "The rest of the states lies in shells that aren't named, such as most elements' outer s, or in no orbital, as between the atoms. Most metals' empty p shells aren't projected on, so their neighbours' counts and shares take in part of that weight."], "caution": "The crystal's structure or ground state is in some doubt; see the notes after the results.", "structure": {"cell": {"a": 5.172, "b": 5.523, "c": 7.558, "alpha": 95.14, "beta": 90.13, "gamma": 90.15}, "sites": [["Li", "1a", 0, 0, 0], ["Li", "1a", 0.0005, 0.0074, 0.5002], ["Li", "1a", 0.4985, 0.4915, 0.0044], ["Zn", "1a", 0.4958, 0.5041, 0.496], ["Nb", "1a", 0.0034, 0.5574, 0.2104], ["Nb", "1a", 0.4974, 0.0747, 0.7185], ["Nb", "1a", 0.5076, 0.0538, 0.2151], ["Nb", "1a", 0.9973, 0.5761, 0.7219], ["O", "1a", 0.1265, 0.5857, 0.4597], ["O", "1a", 0.1787, 0.8962, 0.7653], ["O", "1a", 0.1919, 0.2748, 0.1405], ["O", "1a", 0.3042, 0.7722, 0.1459], ["O", "1a", 0.3115, 0.3958, 0.7669], ["O", "1a", 0.3751, 0.096, 0.4591], ["O", "1a", 0.6212, 0.0906, 0.9617], ["O", "1a", 0.6742, 0.4051, 0.2697], ["O", "1a", 0.6856, 0.7691, 0.6369], ["O", "1a", 0.7985, 0.2771, 0.6438], ["O", "1a", 0.8198, 0.9009, 0.2676], ["O", "1a", 0.8711, 0.5933, 0.9623]], "relaxed_in": "r²SCAN", "starting_structure": "a calculated one from the Materials Project"}, "values": {"filled_shells": {"Zn 3d": {"electrons_per_atom": 9.9, "centre_eV": -7.87, "lower_mark_eV": -8.6, "upper_mark_eV": -5.6}, "Nb 4d": {"electrons_per_atom": 2.6, "centre_eV": -6.85, "lower_mark_eV": -8.5, "upper_mark_eV": -2.7}, "O 2p": {"electrons_per_atom": 5.0, "centre_eV": -5.72, "lower_mark_eV": -8.1, "upper_mark_eV": -4.1}}, "states_at_the_fermi_level_per_eV_per_atom": 0.27, "mean_states_per_eV_per_atom_in_ranges_from_the_fermi_level": {"−1.5 to 0 eV": 0.033, "−0.3 to 0 eV": 0.16, "0 to 0.3 eV": 0.4, "0 to 1.5 eV": 0.5}, "shares_at_the_fermi_level_percent": {"Nb 4d": 87, "O 2p": 10, "the rest": 2}, "states_at_the_fermi_level_per_eV_per_atom_of_its_element": {"Zn 3d": 0.005, "Nb 4d": 1.19, "O 2p": 0.047}}, "ground_state": {"method": "r²SCAN", "program": "our DFT code", "energy_above_hull_meV_per_atom": 42, "magnetic_order": "none"}, "notes_on_the_results": {"notes": ["Within 1.5 eV of the Fermi level the density of states, per eV and atom and averaged over about 0.1 eV, is highest (0.70) at +1.20 eV. Unaveraged, it is under 0.002, as in a gap or a very light band, from about −3.64 to −0.39 eV.", "The remaining notes are on the crystal's structure and ground state.", "The ground state's Fermi level lies about 0.4 eV above a gap of about 3.3 eV, with 1 electron between them for every 20 atoms. A functional without exact exchange, or a high symmetry, can spread out a carrier that the real crystal traps."]}, "run_times": {"this_property": ["Our DFT code, r²SCAN single point with density of states (20 atoms, 245 k-points, 1,404-point k-mesh for the density of states): 3.9 min on 16 vCPUs (Intel Xeon)."]}}